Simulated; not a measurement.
{"formula": "NiAu3As8", "space_group": "R-3", "property": "relaxed structure and formation energy", "method": {"name": "r²SCAN", "program": "our DFT code", "known_error": "On compounds other than oxides and halides in our tests, it missed measured formation enthalpies by 0.06 eV per atom and volumes by 1.6% on average. Its competing phases and elements may have used any of our builds. Put on one zero, their energies agreed within 0.13 meV per atom in nine of ten, but about one magnetic run in fifty ended in another state."}, "notes": ["A learned potential took the relaxation's first steps, and DFT finished it. No distortion of lower symmetry was looked for, except any that an order of spins or orbitals brings, so the crystal may be unstable against one.", "The values with spin–orbit coupling rest on a further run, with no atom moved. All the others leave it out. In our tests on six compounds, our DFT code and VASP differed by 0.01 eV per atom on average in the coupling's effect on the formation energy.", "The hull is built from a list of measured and predicted phases of these elements, in the same method. Most of those were relaxed by a learned potential and then loosely by DFT, which in a few left the potential's cell as it was.", "In our tests the cohesive energies of 22 transition metals missed by 0.4 eV per atom on average, and a compound carries its elements' errors in proportion.", "The states at the Fermi level are averaged over about 0.1 eV.", "A label such as As1 counts that element's sites, in the structure's order.", "The formation energy is relative to ferromagnetic fcc Ni, fcc Au and black As (not its usual form).", "Our list of phases has no other structure of this formula, so none was compared."], "structure": {"cell": {"a": 8.65, "c": 10.604}, "sites": [["Ni", "3a", 0, 0, 0], ["Au", "9e", 0.5, 0, 0], ["As", "6c", 0, 0, 0.386], ["As", "18f", 0.0154, 0.2443, 0.8777]], "relaxed_in": "r²SCAN", "before_relaxation": {"source": "a calculated one, made by putting other elements into a structure from the Materials Project or the Crystallography Open Database and relaxing it with the learned potential PET-OMat", "space_group": "R-3", "cell": {"a": 8.705, "c": 10.669}, "sites": [["Ni", "3a", 0, 0, 0], ["Au", "9e", 0.5, 0, 0], ["As", "6c", 0, 0, 0.3845], ["As", "18f", 0.0134, 0.2422, 0.8788]]}}, "values": {"formation_energy_eV_per_atom": -0.061, "energy_above_hull_meV_per_atom": 38, "cohesive_energy_eV_per_atom": 3.22, "band_gap_eV": 0.0, "states_at_fermi_level_per_eV_per_atom": 0.42, "unenhanced_sommerfeld_coefficient_mJ_per_K2_per_mol_of_atoms": 0.98, "density_g_per_cm3": 9.05, "volume_Å3_per_atom": 19.09, "magnetic_order": "none", "formation_energy_with_spin_orbit_eV_per_atom": -0.079, "band_gap_with_spin_orbit_eV": 0.0, "states_at_fermi_level_with_spin_orbit_per_eV_per_atom": 0.42, "dimensions_of_bonding": 3, "is_polar": false, "nearest_neighbours_Å": {"As–As": 2.42, "Ni–As": 2.43, "Au–As": 2.56}, "neighbours": {"Ni": "6 As at 2.43 Å [NiAs₆ octahedron, angles 86 to 94°]", "Au": "6 As (2 at 2.56 and 4 at 2.62 Å) [AuAs₆ octahedron, angles 84 to 96°]", "As1": "1 As at 2.42 Å and 3 Au at 2.56 Å", "As2": "1 Ni at 2.43 Å, 1 As at 2.47 Å and 2 Au at 2.62 Å"}, "lowest_mixture_of_other_formulas": [{"formula": "Au2As3", "space_group": "C2/m", "share_of_atoms": 0.625, "formation_energy_eV_per_atom": -0.048, "structure_is_by_analogy": true}, {"formula": "NiAs2", "space_group": "Pnnm", "share_of_atoms": 0.25, "formation_energy_eV_per_atom": -0.28, "structure_is_from": "the Materials Project"}, {"formula": "As", "share_of_atoms": 0.125}], "energy_above_that_mixture_meV_per_atom": 38}, "notes_on_the_results": {"notes": ["Through its 6 As, Ni shares corners with 12 Au. Through its 6 As, Au shares corners with 4 Ni and 8 Au (Au–As–Au 111 to 115°).", "No lower state came from starting with parallel or opposed spins."]}, "run_times": {"relaxation_and_ground_state": ["The learned potential PET-OMat, first guess at the structure, which DFT may not use (12 atoms): 7 s on 4 vCPUs (AMD EPYC).", "Our DFT code, r²SCAN single point, 5 runs (12 atoms): from 11 s (128 k-points, light settings) to 19 s (54 k-points, spin-polarised) on 4 vCPUs (AMD EPYC), summing to 82 s.", "Our DFT code, r²SCAN single point, 3 runs: from 11 s (12 atoms, 432 k-points) to 31 s (24 atoms, 64 k-points, spin-polarised, light settings) on 16 vCPUs (AMD EPYC), summing to 58 s.", "Our DFT code, r²SCAN relaxation (12 atoms, 196 k-points, 6 steps): 13 s on 16 vCPUs (AMD EPYC).", "Our DFT code, r²SCAN single point with band energies (12 atoms, 250 k-points, bands at 178 k-points): 16 s on 16 vCPUs (AMD EPYC).", "Our DFT code, r²SCAN single point with density of states (12 atoms, 81 k-points, 648-point k-mesh for the density of states): 16 s on 16 vCPUs (AMD EPYC).", "Our DFT code, r²SCAN+SOC single point with density of states (12 atoms, 81 k-points, 648-point k-mesh for the density of states): 35 s on 16 vCPUs (AMD EPYC).", "Together these used 43 vCPU-minutes."]}}